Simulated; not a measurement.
{"formula": "InVO4", "space_group": "Cmcm", "property": "effective masses", "method": {"name": "r²SCAN without spin–orbit coupling or phonons, as the bare bands' conductivity masses, averaged over each edge's carriers at 300 K", "program": "The DFT code and BoltzTraP2 26.3.1", "known_error": "In our tests against HSE06 with spin–orbit coupling, r²SCAN's mean masses were 8% off for the electrons of 12 semiconductors and 13% off for the holes of nine, which were mostly too light."}, "notes": ["A carrier's mass is the harmonic mean over directions.", "The distance to the next band is the least at one k-point, among the states within 0.1 eV of the edge.", "Coordinates of k are in the reciprocal axes of the conventional cell.", "The remaining notes are on the crystal's structure and ground state.", "In our tests on thirteen oxides of pentavalent V, the gap in r²SCAN was from 13% narrower than the measured one to 30% wider, and more often wider."], "values": {"electron_mass_mₑ": 2.7, "electron_masses_by_direction_mₑ": {"along c": 1.3, "along b": 3.9, "along a": 11}, "electron_density_of_states_mass_mₑ": 4.6, "effective_density_of_conduction_states_at_300_K_per_cm3": 2.5e+20, "conduction_bottom_at": "zone-boundary point k = (0, 1, 0)", "distance_to_the_next_conduction_band_eV": 0.1, "hole_mass_mₑ": 1.9, "hole_masses_by_direction_mₑ": {"along a": 1.4, "along b": 2.2, "along c": 2.3}, "hole_density_of_states_mass_mₑ": 1.9, "effective_density_of_valence_states_at_300_K_per_cm3": 6.8e+19, "valence_top_at": "zone-boundary point k = (0, 1, 0)", "distance_to_the_next_valence_band_eV": 0.06}, "structure": {"cell": {"a": 5.745, "b": 8.523, "c": 6.645}, "sites": [["In", "4a", 0, 0, 0], ["V", "4c", 0, 0.3599, 0.25], ["O", "8f", 0, 0.248, 0.0458], ["O", "8g", 0.2431, 0.9752, 0.25]], "relaxed_in": "r²SCAN", "starting_structure": "a measured one from the Crystallography Open Database"}, "ground_state": {"method": "r²SCAN", "program": "dft", "energy_above_hull_meV_per_atom": 0, "magnetic_order": "none"}, "run_times": {"this_property": ["r²SCAN single point with band energies (12 atoms, 60 k-points, bands at 63 k-points): 13 s on 4 vCPUs (Intel Xeon).", "r²SCAN single point with band energies, 4 runs (12 atoms, 60 k-points): from 8 s to 13 s (both of those: bands at 320 k-points) on 16 vCPUs (Intel Xeon), summing to 41 s.", "BoltzTraP2, band interpolation and Boltzmann transport (12 atoms, 8 bands, 555 irreducible k-points): 11 s on 4 vCPUs (AMD EPYC).", "Together these used 13 vCPU-minutes."]}}